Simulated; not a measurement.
{"formula": "PtSbAs", "space_group": "P2_1/c", "property": "plasma frequency and Fermi velocity", "method": {"name": "r²SCAN", "program": "The DFT code and BoltzTraP2 26.3.1", "known_error": "In our tests on 28 metals, its plasma frequencies missed the measured ones by 13% in the median and were mostly too high, most of all in the magnets Fe and FeSn, at 1.7 and 2.6 times the measured."}, "notes": ["BoltzTraP2 interpolated the bands from 1718 irreducible k-points. The sums over the Fermi surface are at 300 K, without spin–orbit coupling. The plasma frequency is Drude's, unscreened. All electrons are taken to have one mean free path λ, which isn't calculated. Correlations that make electrons heavier are left out."], "caution": "The crystal's structure or ground state is in some doubt; see the notes after the results.", "structure": {"cell": {"a": 6.461, "b": 6.27, "c": 6.468, "beta": 103.78}, "sites": [["Pt", "4e", 0.2386, 0.0091, 0.2455], ["Sb", "4e", 0.3496, 0.6225, 0.1494], ["As", "4e", 0.1411, 0.1281, 0.8587]], "relaxed_in": "r²SCAN", "starting_structure": "a calculated one from the Alexandria database"}, "values": {"plasma_frequency_eV": 2.42, "rms_fermi_velocity_1e5_m_per_s": 5.79, "resistivity_times_mean_free_path_1e-16_ohm_m2": 51.5, "lowest_plasma_frequency_eV": 2.21, "highest_plasma_frequency_eV": 2.67, "resistivity_times_mean_free_path_along_best_axis_1e-16_ohm_m2": 44.0, "resistivity_times_mean_free_path_along_worst_axis_1e-16_ohm_m2": 62.5}, "ground_state": {"method": "r²SCAN", "program": "dft", "energy_above_hull_meV_per_atom": 42, "magnetic_order": "none"}, "notes_on_the_results": {"notes": ["The plasma frequency is 2.67 eV at 7° from [101], 2.37 along b and 2.21 at 7° from [10−1], with a root mean square of 2.42. On their own k-mesh, these sums have 0.14 states per eV and atom at the Fermi level.", "The resistivity times λ is 44.0 × 10⁻¹⁶ Ω m² at 6° from [101], 51.2 along b and 62.5 at 6° from [10−1], with a harmonic mean of 51.5.", "The remaining notes are on the crystal's structure and ground state.", "Another structure of this formula, one built by analogy with a form of PtBiSb, in space group P2_13, lies 24 meV per atom below the crystal."]}, "run_times": {"this_property": ["r²SCAN single point with band energies, 8 runs (12 atoms, 180 k-points): from 9 s (bands at 90 k-points) to 32 s (bands at 859 k-points) on 16 vCPUs, summing to 3.3 min.", "BoltzTraP2, band interpolation and Boltzmann transport, 4 runs (12 atoms): from 3 s (5 bands, 90 irreducible k-points) to 12 s (6 bands, 1,718 irreducible k-points) on 4 vCPUs (AMD EPYC), summing to 22 s.", "Together these used 54 vCPU-minutes."]}}